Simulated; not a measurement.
{"material": "ZnO with Mg on 33.3% of the cation sites, as a (0001) film at -2% biaxial strain", "series": ["ZnO with n Mg on cation sites, in a cell of 48 formula units, as a film at -2% strain: the number n changes", "ZnO with 16 Mg on cation sites, in a cell of 48 formula units, as a film: the strain changes"], "method": "Plane-wave PAW DFT in our DFT code, with static nuclei, in a neutral periodic cell of 48 formula units, Zn32Mg16O48. Structures were searched with the learned potential PET-MAD, which also proposed the steps, and relaxed on r²SCAN+rVV10's forces at the k-point (¼, ¼, ¼). Values in r²SCAN, PBEsol and LDA are each relaxed again in that functional, on its own lattice, and HSE06's are single points on the r²SCAN+rVV10 structures. Energies, gaps and charges are taken on four k-points that include Γ, after a search for lower electronic states, which also tries spin in the main method, and in the others if the gap is narrow. A gap is between the last filled and the first empty level there, a defect's included. The smooth cutoff is centred at 570 eV, or 510 eV in HSE06. The film is a bulk cell with no surfaces, whose plane is held at this strain from the same composition's stress-free wurtzite phase (positive is tensile). Its height is free. The cations are in one fixed quasi-random arrangement. Coordinations are Hoppe's effective ones, with their weighted bond lengths. The dopants' and vacancies' sites aren't searched again in the reversed state, so it can differ in energy. Uniform reversal is a climbing elastic band on which the columns of atoms along c are held in step. The atoms are otherwise free. A barrier is its top over the starting state. That top wasn't tested for a second unstable direction, so a lower way may lie beside it. The polarisation is half the charge that a reversal moves along c, by Berry phases. Those phases, and the images' and the reversed state's energies, are at (¼, ¼, ¼). The steepest slope is the field along c at which the band's own path would run downhill throughout. Nothing is relaxed in a field, so it only estimates the intrinsic coercive field. Real films switch by nuclei and moving walls, at lower fields. The free path holds no atoms, and its barrier depends on the cell's size. It was searched with PET-MAD, on which its way between the saddles rests. The other methods have only the saddle that is highest in the main one.", "known_errors": ["The checks against measurements give mean differences, for r²SCAN+rVV10 unless another method is named. Our marks were set beforehand. A value's is in brackets, and changes between compositions or stresses have to be within 50% of their size, with 80% going the right way.", "The polarisation, against the remanent one of AlScN, AlBN, AlYN, AlGdN, GaScN and ZnMgO films: 7% off on 15 values (mark 10%); the changes are 37% off; 6 of 6 go the right way. This met our marks.", "The steepest slope of a uniform reversal's energy against its polarisation, in stress-free cells, against alloy films' coercive fields: 4.0 times as large on 9 values (mark 50%). This missed our marks. In clamped AlScN it's 6 times. Films switch by nuclei and moving walls.", "That slope's relative changes, against those of coercive fields: the changes are 39% off; 12 of 14 go the right way. This met our marks.", "Barriers have no measured values. Other dopants weren't checked, nor the effects of vacancies.", "VASP's r²SCAN+rVV10 differs by 1% on 6 barriers (of 228 meV per formula unit on average).", "In undoped crystals, on 24 barriers (of 409 meV per formula unit on average), the differences from the RPA are 3% for r²SCAN+rVV10, 4% for r²SCAN, 8% for PBEsol, 4% for LDA and 2% for HSE06.", "The free path is searched twice, the second time harder, and the lower sound one is kept. ", "Our DFT code warns that the Berry phases' mesh is coarse, but 2×2×4 k-points changed 7 polarisations by 0.2% at most.", "Another quasi-random arrangement of the dopants changed 12 uniform barriers by 4% on average, and 19 meV per formula unit at most."], "starting_state": {"r²SCAN+rVV10": {"a_A": 3.174, "c_A": 5.266, "c_over_a": 1.659, "mean_u": 0.3727, "least_and_most_buckling_of_a_column_A": [0.67, 0.67], "volume_per_cation_site_A3": 22.97, "by_element": {"Zn": {"coordination": 4.0, "bond_A": 1.958, "bader_charge_e": 1.28}, "Mg": {"coordination": 4.0, "bond_A": 1.946, "bader_charge_e": 1.73}, "O": {"coordination": 4.0, "bond_A": 1.954, "bader_charge_e": -1.43}}, "mean_stress_in_the_plane_GPa": -4.5}, "gap_eV": {"r²SCAN+rVV10": 2.01, "HSE06": 3.32}}, "uniform_reversal": {"by the layered hexagonal structure": {"motion": "Each buckled layer flattens, and buckles the other way.", "barrier_meV_per_formula_unit": {"r²SCAN+rVV10": 325.1, "r²SCAN": 318.3, "PBEsol": 302.9, "LDA": 328.1, "HSE06": 347.7}, "polarisation_uC_per_cm2": {"r²SCAN+rVV10": 91.5, "r²SCAN": 90.9, "PBEsol": 91.3, "LDA": 94.0}, "steepest_slope_as_a_field_there_and_back_MV_per_cm": {"r²SCAN+rVV10": [35.6, 35.1], "r²SCAN": [37.4, 36.8], "PBEsol": [36.4, 35.8], "LDA": [38.8, 38.2]}, "reversed_state's_energy_meV_per_formula_unit": {"r²SCAN+rVV10": -0.1, "r²SCAN": -0.1, "PBEsol": -0.1, "LDA": -0.1}, "r²SCAN+rVV10": {"anions'_mean_travel_against_the_cations_A": 1.341, "effective_charge_of_an_anion_over_that_travel_e": -1.96, "images": {"charge_switched_uC_per_cm2": [0.0, 2.0, 7.8, 21.9, 43.4, 67.0, 90.9, 115.0, 138.7, 160.5, 174.9, 180.9, 183.0], "energy_meV_per_formula_unit": [0.0, 6.4, 32.2, 94.4, 201.5, 293.2, 325.3, 293.6, 203.7, 97.5, 34.2, 6.7, -0.1], "largest_force_left_eV_per_A": 0.05}}, "top": {"r²SCAN+rVV10": {"a_A": 3.174, "c_A": 4.994, "c_over_a": 1.574, "mean_u": 0.4991, "least_and_most_buckling_of_a_column_A": [0.0, 0.0], "volume_per_cation_site_A3": 21.79, "by_element": {"Zn": {"coordination": 3.1, "bond_A": 1.852, "bader_charge_e": 1.27}, "Mg": {"coordination": 3.9, "bond_A": 1.905, "bader_charge_e": 1.74}, "O": {"coordination": 3.4, "bond_A": 1.868, "bader_charge_e": -1.43}}, "mean_stress_in_the_plane_GPa": -25.0}, "gap_eV": {"r²SCAN+rVV10": 2.14, "HSE06": 3.52}}}}, "lowest_free_path_found": {"search": "PET-MAD relaxed 10 paths, towards 1 reversed state. The one that was kept, by its r²SCAN+rVV10 top, began as the route by the layered hexagonal structure, taken by single columns. It has 21 high summits in PET-MAD, of which r²SCAN+rVV10 refined 1.", "barrier_meV_per_formula_unit": {"r²SCAN+rVV10": 68.3, "r²SCAN": 62.5, "PBEsol": 59.7, "LDA": 67.3, "HSE06": 57.1}, "r²SCAN+rVV10": {"barrier_eV_per_cell": 3.28, "barrier_over_the_lowest_uniform_one": 0.21, "columns_at_the_top": {"under a fifth of the way": 13, "on their way": 1, "over four fifths of the way": 10}}, "top": {"r²SCAN+rVV10": {"a_A": 3.174, "c_A": 5.383, "c_over_a": 1.696, "mean_u": 0.4806, "least_and_most_buckling_of_a_column_A": [-0.73, 0.74], "volume_per_cation_site_A3": 23.48, "by_element": {"Zn": {"coordination": 3.9, "bond_A": 1.951, "bader_charge_e": 1.28}, "Mg": {"coordination": 4.0, "bond_A": 1.942, "bader_charge_e": 1.73}, "O": {"coordination": 3.9, "bond_A": 1.947, "bader_charge_e": -1.43}}, "mean_stress_in_the_plane_GPa": -5.5}, "gap_eV": {"r²SCAN+rVV10": 1.97, "HSE06": 3.3}}}, "changes": {"from": "ZnO with Mg on 33.3% of the cation sites, as a (0001) film at 0% biaxial strain", "the barrier to uniform reversal by the layered hexagonal structure, in meV per formula unit": {"r²SCAN+rVV10": 124.0, "r²SCAN": 114.2, "PBEsol": 104.2, "LDA": 116.9, "HSE06": 110.6, "methods_agree_on_the_sign": "yes"}, "the barrier on the lowest free path found, in meV per formula unit": {"r²SCAN+rVV10": 7.8, "r²SCAN": 6.7, "PBEsol": 6.2, "LDA": 7.4, "HSE06": 4.8, "methods_agree_on_the_sign": "yes"}, "the polarisation that reverses by the layered hexagonal structure, in μC/cm²": {"r²SCAN+rVV10": 9.0, "r²SCAN": 8.7, "PBEsol": 8.8, "LDA": 9.2, "methods_agree_on_the_sign": "yes"}}, "r²SCAN+rVV10_structure_at_the_top_by_the_layered_hexagonal_structure": {"cell_A": [[9.522, 0.0, 0.0], [0.0, 10.995, 0.0], [0.0, 0.0, 9.989]], "fractional_positions": {"Zn": "0.0090 0.0028 0.9733; 0.1687 0.2514 0.9677; 0.9989 0.1651 0.2216; 0.0027 0.9965 0.4725; 0.1610 0.2506 0.4713; 0.9937 0.1688 0.7062; 0.1734 0.4214 0.7253; 0.9855 0.6642 0.2195; 0.1760 0.9200 0.2363; 0.9994 0.4977 0.4824; 0.0003 0.6646 0.7615; 0.1654 0.9107 0.7214; 0.3351 0.1687 0.2118; 0.4997 0.4186 0.2054; 0.4935 0.2458 0.4542; 0.3405 0.5003 0.9672; 0.4926 0.7491 0.9710; 0.5070 0.9183 0.2142; 0.4991 0.7540 0.4657; 0.5080 0.9147 0.7225; 0.8337 0.2529 0.9609; 0.6609 0.1736 0.1847; 0.6749 0.0001 0.4603; 0.8258 0.2485 0.4497; 0.6640 0.1659 0.7093; 0.8428 0.4192 0.7171; 0.6694 0.5008 0.9665; 0.8346 0.9223 0.2085; 0.6671 0.4973 0.4507; 0.8265 0.7436 0.4820; 0.6639 0.6647 0.7202; 0.8411 0.9127 0.7376", "Mg": "0.1709 0.4158 0.2280; 0.0081 0.4972 0.9893; 0.1640 0.7513 0.0080; 0.1516 0.7478 0.4549; 0.3346 0.9988 0.9483; 0.4967 0.2559 0.9396; 0.3358 0.9991 0.4953; 0.3279 0.1692 0.7161; 0.5080 0.4169 0.7006; 0.3308 0.6653 0.2530; 0.3364 0.4941 0.4692; 0.3288 0.6670 0.6905; 0.6708 0.0026 0.9601; 0.8358 0.4160 0.2160; 0.8283 0.7504 0.9786; 0.6592 0.6681 0.2162", "O": "0.0026 0.9985 0.2363; 0.1672 0.2453 0.2307; 0.9932 0.1648 0.4786; 0.1617 0.4178 0.4408; 0.0040 0.0002 0.7086; 0.1598 0.2570 0.7075; 0.0006 0.1697 0.9483; 0.1821 0.4139 0.0117; 0.0047 0.5010 0.1968; 0.1584 0.7463 0.2355; 0.9923 0.6622 0.5061; 0.1723 0.9142 0.4587; 0.0056 0.4923 0.7743; 0.1648 0.7465 0.7266; 0.0000 0.6676 0.9743; 0.1736 0.9187 0.9981; 0.3439 0.0053 0.2344; 0.4897 0.2573 0.1596; 0.3300 0.1683 0.4985; 0.5061 0.4084 0.4913; 0.3329 0.9964 0.7084; 0.5002 0.2489 0.7333; 0.3290 0.1649 0.9286; 0.5041 0.4271 0.9138; 0.3410 0.4982 0.2569; 0.4902 0.7543 0.2254; 0.3267 0.6688 0.4676; 0.5079 0.9205 0.4866; 0.3341 0.4993 0.6786; 0.4983 0.7457 0.7104; 0.3260 0.6648 0.9750; 0.5019 0.9152 0.9492; 0.6677 0.0032 0.1775; 0.8323 0.2464 0.2214; 0.6574 0.1632 0.4275; 0.8395 0.4171 0.4325; 0.6746 0.0018 0.7419; 0.8260 0.2553 0.6883; 0.6660 0.1724 0.9656; 0.8324 0.4171 0.9997; 0.6645 0.4979 0.2284; 0.8275 0.7554 0.1984; 0.6635 0.6674 0.4328; 0.8341 0.9102 0.4810; 0.6800 0.5024 0.6878; 0.8265 0.7452 0.7614; 0.6584 0.6651 0.0027; 0.8422 0.9198 0.9643"}}, "run_times": ["one route's r²SCAN+rVV10 relaxations and elastic bands in our DFT code, with starts and steps from PET-MAD (96 atoms): 732 s on 8 vCPUs (AMD EPYC).", "a search for paths with PET-MAD, and its r²SCAN+rVV10 saddles in our DFT code, 2 runs (96 atoms): 3,033 to 3,554 s each on 16 vCPUs (AMD EPYC, Intel Xeon).", "r²SCAN+rVV10 single points in our DFT code, with a search for lower electronic states and Bader charges (96 atoms): 343 s on 16 vCPUs (Intel Xeon).", "the phases, bands and saddle relaxed again in r²SCAN, in our DFT code, with steps from PET-MAD (96 atoms): 684 s on 8 vCPUs (AMD EPYC).", "r²SCAN single points in our DFT code, with a search for lower electronic states (96 atoms): 129 s on 16 vCPUs (Intel Xeon).", "the phases, bands and saddle relaxed again in PBEsol, in our DFT code, with steps from PET-MAD (96 atoms): 658 s on 8 vCPUs (Intel Xeon).", "PBEsol single points in our DFT code, with a search for lower electronic states (96 atoms): 27 s on 16 vCPUs (AMD EPYC).", "the phases, bands and saddle relaxed again in LDA, in our DFT code, with steps from PET-MAD (96 atoms): 571 s on 8 vCPUs (AMD EPYC).", "LDA single points in our DFT code, with a search for lower electronic states (96 atoms): 41 s on 16 vCPUs (AMD EPYC).", "HSE06 single points in our DFT code, with a search for lower electronic states (96 atoms): 1,382 s on 16 vCPUs (Intel Xeon).", "r²SCAN+rVV10 single points in our DFT code, with a search for lower electronic states and Berry phases (96 atoms): 80 s on 16 vCPUs (AMD EPYC).", "r²SCAN single points in our DFT code, with a search for lower electronic states and Berry phases (96 atoms): 253 s on 16 vCPUs (Intel Xeon).", "PBEsol single points in our DFT code, with a search for lower electronic states and Berry phases (96 atoms): 80 s on 16 vCPUs (AMD EPYC).", "LDA single points in our DFT code, with a search for lower electronic states and Berry phases (96 atoms): 308 s on 16 vCPUs (Intel Xeon)."]}